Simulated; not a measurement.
{"formula": "SrV3O7", "space_group": "Pmmn", "property": "surface energy and band edges", "of": {"face": "(0 1 1)", "termination": "2 O, with Sr at 0.11 Å beneath it as cut"}, "method": {"name": "r²SCAN+U (U = 1 eV on V) on a slab", "program": "dft", "known_error": "Magnets with a gap are untested, and on ten faces of other crystals ionisation energies were on average 0.8 eV too low in r²SCAN and 0.4 eV off in HSE06, and up to 1.7 and 1.1 too low. No slab in those tests had a U."}, "notes": ["The slab was started in the crystal's magnetic order, and no other was tried at the face.", "The band edges are the crystal's own, and leave out the face's states in the gap.", "The moments are sizes, for each element's outermost atoms, however deep those lie. Each is within a sphere whose radius is about 0.4 of its atom's shortest bond, so a change in that bond at the face changes the value by that alone.", "The cut breaks 12.9 Sr–O (2.59 Å) and 6.4 V–O (1.96 Å) bonds per nm², for the two new faces together.", "The slab is bare and stoichiometric. A learned potential (PET-OMat) chose its cut and starting positions, from which r²SCAN+U relaxed it, with its middle held. A reconstruction may have been missed.", "The remaining notes are on the crystal's structure and ground state.", "r²SCAN+U can choose the wrong magnetic order, or give one to a crystal that really has none.", "A U can give moments to a compound with one d electron that really has none, as it does the metal SrVO₃, and VO₂, whose ions really pair."], "caution": "Some of these results are doubtful; see the notes after them.", "values": {"surface_energy_J_per_m2": 0.93, "ionisation_energy_eV": 4.58, "electron_affinity_eV": 2.4, "gap_at_face_eV": 1.52, "filled_surface_states_above_valence_top_eV": 0.33, "empty_surface_states_below_conduction_bottom_eV": 0.34, "tensile_surface_stress_averaged_over_directions_N_per_m": 1.1, "outer_atoms_move_out_from_slab_middle_A": {"O": {"least": -1.28, "greatest": -0.14}}, "moment_within_spheres_of_topmost_atoms_μB": {"V": 0.57}, "their_moment_within_spheres_in_the_crystal_μB": {"V": 0.69}}, "structure": {"origin_choice": 2, "cell": {"a": 5.271, "b": 10.495, "c": 5.4}, "sites": [["Sr", "2a", 0.25, 0.25, 0.1446], ["V", "2b", 0.25, 0.75, 0.4094], ["V", "4e", 0.25, 0.0167, 0.622], ["O", "2b", 0.25, 0.75, 0.1084], ["O", "4e", 0.25, 0.049, 0.9143], ["O", "8g", 0.0132, 0.6205, 0.5385]], "relaxed_in": "r²SCAN+U (U = 1 eV on V)", "starting_structure": "a measured one from the Crystallography Open Database", "slab": {"atoms": 110, "thickness_A": 24.0, "surface_cell": {"a": 5.27, "b": 11.8, "gamma": 90.0}}}, "ground_state": {"method": "r²SCAN+U", "program": "dft", "energy_above_hull_meV_per_atom": 10, "magnetic_order": "antiferromagnetic"}, "notes_on_the_results": {"notes": ["Relaxing moves O atoms by up to 2.3 Å, so the values are of a face that has rearranged, and may no longer end as it was cut.", "A calculation of the band edges in HSE06 failed.", "In the slab's middle, the orbitals that have a U started from the crystal's own filling. Near its faces they went on from a thinner slab's, which had started from that too. The free atoms were slightly shaken. Some or all of the outer V ions ended in another filling than the crystal's. The outer ions' other fillings weren't searched, and one may lie lower."]}, "run_times": {"this_property": ["The learned potential PET-OMat, first guess at the structure, which DFT may not use (22 atoms): 19 s on 4 vCPUs (AMD EPYC).", "The learned potential PET-OMat, screening and relaxations of candidate slabs, 3 runs (at most 96 atoms): from 2.4 min (1 face) to 7.8 min (12 faces) on 16 vCPUs (Intel Xeon), summing to 13 min.", "r²SCAN+U relaxation in a fixed cell, 8 runs (spin-polarised): from 1.8 min (22 atoms, 40 k-points, 5 steps) to 57 min (110 atoms, 6 k-points, cell with vacuum, 6 steps) on 16 vCPUs (AMD EPYC), summing to 2.4 h.", "r²SCAN+U relaxation in a fixed cell (110 atoms, 8 k-points, spin-polarised, cell with vacuum, 7 steps): 31 min on 32 vCPUs (AMD EPYC).", "r²SCAN+U single point, 3 runs (22 atoms, spin-polarised): from 71 s (40 k-points) to 86 s (42 k-points) on 4 vCPUs (AMD EPYC), summing to 3.9 min.", "r²SCAN+U single point, 8 runs (spin-polarised, cell with vacuum): from 74 s (44 atoms, 6 k-points) to 22 min (110 atoms, 6 k-points) on 16 vCPUs (AMD EPYC), summing to 42 min.", "r²SCAN+U single point (110 atoms, 8 k-points, spin-polarised, cell with vacuum): 5.3 min on 32 vCPUs (AMD EPYC).", "r²SCAN+U single point with band energies, 2 runs (8 k-points, bands at 22 k-points, spin-polarised, cell with vacuum): 6.6 min (66 atoms) and 33 min (110 atoms) on 32 vCPUs.", "r²SCAN+U single point with band energies (22 atoms, 24 k-points, bands at 1 k-point, spin-polarised): 55 s on 4 vCPUs (AMD EPYC).", "r²SCAN+U single point with band energies (110 atoms, 6 k-points, bands at 17 k-points, spin-polarised, cell with vacuum): 50 min on 16 vCPUs (AMD EPYC).", "HSE06 single point, 2 runs (spin-polarised): 98 s (22 atoms, 24 k-points) and 59 min (44 atoms, 6 k-points, cell with vacuum) on 16 vCPUs (AMD EPYC).", "HSE06 single point (66 atoms, 4 k-points, spin-polarised, cell with vacuum): 77 min on 32 vCPUs (AMD EPYC).", "HSE06 single point, unfinished (66 atoms, 6 k-points, spin-polarised, cell with vacuum): 6.7 h on 16 vCPUs (Intel Xeon).", "Together these used 271 vCPU-hours.", "These runs were for 3 cuts of its faces together."]}}